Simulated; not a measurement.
{"formula": "Ca3Ni7Zn2", "space_group": "R-3m", "property": "plasma frequency and Fermi velocity", "method": {"name": "r²SCAN", "program": "Our DFT code and BoltzTraP2 26.3.1", "known_error": "In our tests on 28 metals, its plasma frequencies missed the measured ones by 13% in the median and were mostly too high, most of all in the magnets Fe and FeSn, at 1.7 and 2.6 times the measured."}, "notes": ["BoltzTraP2 interpolated the bands from 826 irreducible k-points. The sums over the Fermi surface are at 300 K, without spin–orbit coupling. The plasma frequency is Drude's, unscreened. All electrons are taken to have one mean free path λ, which isn't calculated. Correlations that make electrons heavier are left out."], "values": {"plasma_frequency_eV": 2.62, "rms_fermi_velocity_1e5_m_per_s": 2.3, "resistivity_times_mean_free_path_1e-16_ohm_m2": 17.5, "lowest_plasma_frequency_eV": 2.39, "highest_plasma_frequency_eV": 2.73, "resistivity_times_mean_free_path_along_best_axis_1e-16_ohm_m2": 16.1, "resistivity_times_mean_free_path_along_worst_axis_1e-16_ohm_m2": 21.0}, "structure": {"cell": {"a": 5.072, "c": 23.856}, "sites": [["Ca", "3a", 0, 0, 0], ["Ca", "6c", 0, 0, 0.1405], ["Ni", "3b", 0, 0, 0.5], ["Ni", "18h", 0.165, 0.835, 0.4156], ["Zn", "6c", 0, 0, 0.3328]], "relaxed_in": "r²SCAN", "starting_structure": "a calculated one from the Alexandria database"}, "ground_state": {"method": "r²SCAN", "program": "our DFT code", "energy_above_hull_meV_per_atom": 0, "magnetic_order": "none"}, "repeats": [{"of": "a sum over the Fermi surface", "report": ["Fermi surface at 300 K, on the structure that our DFT code relaxed, by BoltzTraP2 on VASP's bands in r²SCAN without spin–orbit coupling.", "The plasma frequency is 2.71 eV in the ab plane and 2.37 along c, with a root mean square of 2.60. The root-mean-square velocity is 2.28 × 10⁵ m/s. On its own k-mesh and at 300 K, this sum has 0.73 states per eV and atom at the Fermi level.", "With one mean free path for all electrons, the resistivity times that path is 16.2 × 10⁻¹⁶ Ω m² in the ab plane and 21.1 along c, with a harmonic mean of 17.5.", "Each run chooses its own uniform k-mesh, which here has 8,788 points, so part of any difference from another run may be the mesh's."], "run_times": {"this_calculation": ["BoltzTraP2, band interpolation and Boltzmann transport, 4 runs (12 atoms, 8 bands): from 3 s (132 irreducible k-points) to 10 s (826 irreducible k-points) on 4 vCPUs (AMD EPYC), summing to 21 s."]}}], "notes_on_the_results": {"notes": ["The plasma frequency is 2.73 eV in the ab plane and 2.39 along c, with a root mean square of 2.62. On their own k-mesh, these sums have 0.73 states per eV and atom at the Fermi level.", "The resistivity times λ is 16.1 × 10⁻¹⁶ Ω m² in the ab plane and 21.0 along c, with a harmonic mean of 17.5."]}, "run_times": {"this_property": ["Our DFT code, r²SCAN single point with band energies (12 atoms, 256 k-points, bands at 58 k-points): 27 s on 4 vCPUs (AMD EPYC).", "Our DFT code, r²SCAN single point with band energies, 6 runs (12 atoms, 256 k-points): from 15 s (bands at 132 k-points) to 27 s (bands at 320 k-points) on 16 vCPUs (AMD EPYC), summing to 2.3 min.", "BoltzTraP2, band interpolation and Boltzmann transport, 4 runs (12 atoms, 8 bands): from 3 s (58 irreducible k-points) to 6 s (826 irreducible k-points) on 4 vCPUs (AMD EPYC), summing to 17 s.", "Together these used 39 vCPU-minutes."]}}